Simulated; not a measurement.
{"formula": "Ca2BN2F", "space_group": "Pnma", "property": "infrared spectrum", "method": {"name": "r²SCAN, from the harmonic vibrations at Γ and the Born charges", "program": "dft", "known_error": "In our tests of r²SCAN on 200 measured infrared and Raman lines of 41 crystals, half of the frequencies were within 1.6% and nine in ten within 7%, soft ones worst, but no intensity was compared with a measurement."}, "notes": ["By symmetry, the optical modes are 12Ag + 6B1g + 12B2g + 6B3g, seen in Raman spectra alone; 11B1u + 5B2u + 11B3u, seen in infrared spectra alone; and 6Au, seen in neither.", "The lines are at their harmonic, transverse frequencies. Stability away from Γ wasn't calculated. Intensities are areas, averaged over directions and for a mole of the formula as it's written. A relative one has the largest as 100, and is null where symmetry forbids the line. Brackets give the direction of the field that is absorbed. Only the main shares of the kinetic energy are given. A line with no motion named may still stretch bonds.", "The remaining notes are on the crystal's structure and ground state.", "The gap in r²SCAN is typically 20 to 30% too narrow, by our tests."], "structure": {"cell": {"a": 9.151, "b": 3.649, "c": 9.948}, "sites": [["Ca", "4c", 0.0255, 0.25, 0.1568], ["Ca", "4c", 0.1755, 0.25, 0.5261], ["B", "4c", 0.2355, 0.25, 0.8246], ["N", "4c", 0.1533, 0.25, 0.9368], ["N", "4c", 0.3215, 0.25, 0.7178], ["F", "4c", 0.4593, 0.25, 0.105]], "relaxed_in": "r²SCAN", "starting_structure": "a calculated one from the Materials Project"}, "values": {"infrared_active_lines": 27, "strongest_line_cm-1": 1758, "its_intensity_km_per_mol": 1364, "total_intensity_km_per_mol": 4222, "highest_polar_longitudinal_frequency_cm-1": 1821, "lines": [{"frequency_cm-1": 60, "symmetry": "Au", "relative_intensity": null, "raman_active": false, "kinetic_energy": "Ca 59%, N 35%"}, {"frequency_cm-1": 99, "symmetry": "B2g", "relative_intensity": null, "raman_active": true, "kinetic_energy": "Ca 68%, N 23%"}, {"frequency_cm-1": 107, "symmetry": "B1g", "relative_intensity": null, "raman_active": true, "kinetic_energy": "Ca 68%, N 22%"}, {"frequency_cm-1": 115, "symmetry": "B1u (∥ c)", "relative_intensity": 0, "raman_active": false, "kinetic_energy": "Ca 67%, F 17%, N 15%"}, {"frequency_cm-1": 122, "symmetry": "Ag", "relative_intensity": null, "raman_active": true, "kinetic_energy": "Ca 70%, N 19%"}, {"frequency_cm-1": 124, "symmetry": "B3u (∥ a)", "relative_intensity": 0, "raman_active": false, "kinetic_energy": "Ca 54%, F 28%, N 16%"}, {"frequency_cm-1": 127, "symmetry": "Au", "relative_intensity": null, "raman_active": false, "kinetic_energy": "Ca 68%, F 22%"}, {"frequency_cm-1": 135, "symmetry": "B3g", "relative_intensity": null, "raman_active": true, "kinetic_energy": "Ca 76%"}, {"frequency_cm-1": 146, "symmetry": "B3g", "relative_intensity": null, "raman_active": true, "kinetic_energy": "Ca 69%, N 24%"}, {"frequency_cm-1": 155, "symmetry": "B1g", "relative_intensity": null, "raman_active": true, "kinetic_energy": "Ca 73%, N 17%"}, {"frequency_cm-1": 155, "symmetry": "B2u (∥ b)", "relative_intensity": 0, "raman_active": false, "kinetic_energy": "Ca 79%"}, {"frequency_cm-1": 158, "symmetry": "Ag", "relative_intensity": null, "raman_active": true, "kinetic_energy": "Ca 44%, N 38%, B 16%"}, {"frequency_cm-1": 167, "symmetry": "Ag", "relative_intensity": null, "raman_active": true, "kinetic_energy": "Ca 82%"}, {"frequency_cm-1": 167, "symmetry": "B3u (∥ a)", "relative_intensity": 1, "raman_active": false, "kinetic_energy": "Ca 81%"}, {"frequency_cm-1": 171, "symmetry": "B1u (∥ c)", "relative_intensity": 2, "raman_active": false, "kinetic_energy": "Ca 50%, F 33%"}, {"frequency_cm-1": 210, "symmetry": "B3u (∥ a)", "relative_intensity": 0, "raman_active": false, "kinetic_energy": "Ca 55%, F 29%"}, {"frequency_cm-1": 218, "symmetry": "B2g", "relative_intensity": null, "raman_active": true, "kinetic_energy": "Ca 89%"}, {"frequency_cm-1": 221, "symmetry": "B2g", "relative_intensity": null, "raman_active": true, "kinetic_energy": "Ca 64%, N 17%"}, {"frequency_cm-1": 224, "symmetry": "B2u (∥ b)", "relative_intensity": 6, "raman_active": false, "kinetic_energy": "N 74%"}, {"frequency_cm-1": 225, "symmetry": "B1u (∥ c)", "relative_intensity": 7, "raman_active": false, "kinetic_energy": "Ca 53%, F 32%"}, {"frequency_cm-1": 231, "symmetry": "Ag", "relative_intensity": null, "raman_active": true, "kinetic_energy": "F 57%, Ca 27%"}, {"frequency_cm-1": 232, "symmetry": "Au", "relative_intensity": null, "raman_active": false, "kinetic_energy": "N 62%, Ca 17%"}, {"frequency_cm-1": 233, "symmetry": "B3g", "relative_intensity": null, "raman_active": true, "kinetic_energy": "N 71%"}, {"frequency_cm-1": 235, "symmetry": "B1g", "relative_intensity": null, "raman_active": true, "kinetic_energy": "N 72%"}, {"frequency_cm-1": 237, "symmetry": "B1u (∥ c)", "relative_intensity": 9, "raman_active": false, "kinetic_energy": "Ca 47%, N 27%, F 17%"}, {"frequency_cm-1": 241, "symmetry": "B3u (∥ a)", "relative_intensity": 7, "raman_active": false, "kinetic_energy": "F 48%, N 27%, Ca 24%"}, {"frequency_cm-1": 252, "symmetry": "B2g", "relative_intensity": null, "raman_active": true, "kinetic_energy": "Ca 59%, N 25%"}, {"frequency_cm-1": 257, "symmetry": "B2g", "relative_intensity": null, "raman_active": true, "kinetic_energy": "Ca 37%, F 35%, N 26%"}, {"frequency_cm-1": 259, "symmetry": "B2u (∥ b)", "relative_intensity": 28, "raman_active": false, "kinetic_energy": "F 58%, Ca 35%"}, {"frequency_cm-1": 259, "symmetry": "Au", "relative_intensity": null, "raman_active": false, "kinetic_energy": "F 64%, Ca 32%"}, {"frequency_cm-1": 267, "symmetry": "B2g", "relative_intensity": null, "raman_active": true, "kinetic_energy": "F 85%"}, {"frequency_cm-1": 269, "symmetry": "B1u (∥ c)", "relative_intensity": 21, "raman_active": false, "kinetic_energy": "Ca 39%, F 32%, N 20%"}, {"frequency_cm-1": 269, "symmetry": "Ag", "relative_intensity": null, "raman_active": true, "kinetic_energy": "F 65%, Ca 20%"}, {"frequency_cm-1": 273, "symmetry": "B3u (∥ a)", "relative_intensity": 36, "raman_active": false, "kinetic_energy": "Ca 40%, F 39%, N 17%"}, {"frequency_cm-1": 279, "symmetry": "B1g", "relative_intensity": null, "raman_active": true, "kinetic_energy": "F 75%, Ca 20%"}, {"frequency_cm-1": 282, "symmetry": "B3g", "relative_intensity": null, "raman_active": true, "kinetic_energy": "F 81%, Ca 18%"}, {"frequency_cm-1": 284, "symmetry": "B1u (∥ c)", "relative_intensity": 7, "raman_active": false, "kinetic_energy": "N 42%, Ca 34%, F 19%"}, {"frequency_cm-1": 286, "symmetry": "Ag", "relative_intensity": null, "raman_active": true, "kinetic_energy": "F 36%, Ca 29%, N 26%"}, {"frequency_cm-1": 290, "symmetry": "Ag", "relative_intensity": null, "raman_active": true, "kinetic_energy": "Ca 64%, N 22%"}, {"frequency_cm-1": 304, "symmetry": "B2g", "relative_intensity": null, "raman_active": true, "kinetic_energy": "N 50%, F 40%"}, {"frequency_cm-1": 304, "symmetry": "B3u (∥ a)", "relative_intensity": 3, "raman_active": false, "kinetic_energy": "Ca 53%, N 29%"}, {"frequency_cm-1": 304, "symmetry": "Au", "relative_intensity": null, "raman_active": false, "kinetic_energy": "N 64%, Ca 24%"}, {"frequency_cm-1": 307, "symmetry": "B3g", "relative_intensity": null, "raman_active": true, "kinetic_energy": "N 64%, Ca 25%"}, {"frequency_cm-1": 312, "symmetry": "B2u (∥ b)", "relative_intensity": 16, "raman_active": false, "kinetic_energy": "N 66%, Ca 23%"}, {"frequency_cm-1": 315, "symmetry": "B1g", "relative_intensity": null, "raman_active": true, "kinetic_energy": "N 58%, Ca 25%"}, {"frequency_cm-1": 317, "symmetry": "Ag", "relative_intensity": null, "raman_active": true, "kinetic_energy": "Ca 48%, N 36%"}, {"frequency_cm-1": 354, "symmetry": "B1u (∥ c)", "relative_intensity": 11, "raman_active": false, "kinetic_energy": "N 53%, Ca 20%, B 15%", "motion": "shifts BN₂ groups"}, {"frequency_cm-1": 355, "symmetry": "B3u (∥ a)", "relative_intensity": 2, "raman_active": false, "kinetic_energy": "N 55%, B 23%, F 19%", "motion": "shifts BN₂ groups"}, {"frequency_cm-1": 355, "symmetry": "B2g", "relative_intensity": null, "raman_active": true, "kinetic_energy": "N 38%, Ca 37%, B 16%"}, {"frequency_cm-1": 395, "symmetry": "Ag", "relative_intensity": null, "raman_active": true, "kinetic_energy": "N 76%, Ca 15%", "motion": "turns BN₂ groups"}, {"frequency_cm-1": 403, "symmetry": "B2g", "relative_intensity": null, "raman_active": true, "kinetic_energy": "N 47%, B 28%, Ca 25%", "motion": "shifts BN₂ groups"}, {"frequency_cm-1": 417, "symmetry": "B3u (∥ a)", "relative_intensity": 0, "raman_active": false, "kinetic_energy": "N 56%, Ca 30%"}, {"frequency_cm-1": 418, "symmetry": "B1u (∥ c)", "relative_intensity": 0, "raman_active": false, "kinetic_energy": "N 46%, Ca 31%, F 23%"}, {"frequency_cm-1": 607, "symmetry": "B2u (∥ b)", "relative_intensity": 5, "raman_active": false, "kinetic_energy": "B 74%, N 26%", "motion": "bends BN₂ groups"}, {"frequency_cm-1": 607, "symmetry": "B1g", "relative_intensity": null, "raman_active": true, "kinetic_energy": "B 74%, N 26%", "motion": "bends BN₂ groups"}, {"frequency_cm-1": 607, "symmetry": "Au", "relative_intensity": null, "raman_active": false, "kinetic_energy": "B 73%, N 26%", "motion": "bends BN₂ groups"}, {"frequency_cm-1": 608, "symmetry": "B3g", "relative_intensity": null, "raman_active": true, "kinetic_energy": "B 73%, N 26%", "motion": "bends BN₂ groups"}, {"frequency_cm-1": 624, "symmetry": "Ag", "relative_intensity": null, "raman_active": true, "kinetic_energy": "B 74%, N 25%", "motion": "bends BN₂ groups"}, {"frequency_cm-1": 628, "symmetry": "B3u (∥ a)", "relative_intensity": 3, "raman_active": false, "kinetic_energy": "B 70%, N 29%", "motion": "bends BN₂ groups"}, {"frequency_cm-1": 629, "symmetry": "B1u (∥ c)", "relative_intensity": 1, "raman_active": false, "kinetic_energy": "B 70%, N 28%", "motion": "bends BN₂ groups"}, {"frequency_cm-1": 640, "symmetry": "B2g", "relative_intensity": null, "raman_active": true, "kinetic_energy": "B 62%, N 36%", "motion": "bends BN₂ groups"}, {"frequency_cm-1": 1087, "symmetry": "B2g", "relative_intensity": null, "raman_active": true, "kinetic_energy": "N 99%", "motion": "stretches B–N symmetrically"}, {"frequency_cm-1": 1088, "symmetry": "B3u (∥ a)", "relative_intensity": 0, "raman_active": false, "kinetic_energy": "N 99%", "motion": "stretches B–N symmetrically"}, {"frequency_cm-1": 1090, "symmetry": "B1u (∥ c)", "relative_intensity": 0, "raman_active": false, "kinetic_energy": "N 99%", "motion": "stretches B–N symmetrically"}, {"frequency_cm-1": 1091, "symmetry": "Ag", "relative_intensity": null, "raman_active": true, "kinetic_energy": "N 100%", "motion": "stretches B–N symmetrically"}, {"frequency_cm-1": 1744, "symmetry": "Ag", "relative_intensity": null, "raman_active": true, "kinetic_energy": "B 73%, N 27%", "motion": "stretches B–N antisymmetrically"}, {"frequency_cm-1": 1758, "symmetry": "B1u (∥ c)", "relative_intensity": 100, "raman_active": false, "kinetic_energy": "B 72%, N 28%", "motion": "stretches B–N antisymmetrically"}, {"frequency_cm-1": 1775, "symmetry": "B3u (∥ a)", "relative_intensity": 44, "raman_active": false, "kinetic_energy": "B 71%, N 29%", "motion": "stretches B–N antisymmetrically"}, {"frequency_cm-1": 1827, "symmetry": "B2g", "relative_intensity": null, "raman_active": true, "kinetic_energy": "B 69%, N 31%", "motion": "stretches B–N antisymmetrically"}]}, "ground_state": {"method": "r²SCAN", "program": "dft", "energy_above_hull_meV_per_atom": 0, "magnetic_order": "none"}, "notes_on_the_results": {"notes": ["The Born charges, as means over directions and each element's atoms, are 2.41 for Ca, 0.88 for B, −2.19 for N and −1.33 for F."]}, "run_times": {"this_property": ["r²SCAN DFPT Γ-point phonons, permittivity and Born charges with their ground state (24 atoms, 32 k-points, 32-point k-mesh for the density and further k-points of its own for the field's response): 36 s on 16 vCPUs (AMD EPYC)."]}}